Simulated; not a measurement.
{"formula": "C12H17IO3", "space_group": "P2_1", "property": "relaxed structure and formation energy", "method": {"name": "r²SCAN+rVV10", "program": "dft", "known_error": "On molecular and organic crystals with hydrogen in our tests, none with a Hubbard U, it put 14 formation energies 0.1 eV per atom below their measured enthalpies, and made volumes 5% too small, on average. Its competing phases and elements may have used any of our builds. Put on one zero, their energies agreed within 0.13 meV per atom in nine of ten, but about one magnetic run in fifty ended in another state."}, "notes": ["The values with spin–orbit coupling rest on a further run, with no atom moved. All the others leave it out.", "The hull is built from a list of measured and predicted phases of these elements, in the same method. Most of those were relaxed by a learned potential and then loosely by DFT, which in a few left the potential's cell as it was.", "The formation energy leaves out zero-point energy, which matters with so much hydrogen.", "The cohesive energy is relative to free atoms, and not to free molecules.", "An organic compound can lie far above the hull and still keep, since its bonds change only over high barriers.", "The groups are judged by their atoms' distances, and leave out bonds to metals.", "A label such as C1 counts that element's sites, in the structure's order.", "The formation energy is relative to graphite, H₂ molecules, O₂ molecules and solid I₂.", "Our list of phases has no other structure of this formula, so none was compared.", "In a crystal of molecules, the gap in r²SCAN+rVV10 was typically 35 to 45% narrower than by G₀W₀ in our tests."], "structure": {"cell": {"a": 6.546, "b": 9.115, "c": 11.131, "beta": 106.97}, "sites": [["C", "2a", -0.0073, 0.0022, 0.2499], ["C", "2a", 0.0575, 0.3491, 0.803], ["C", "2a", 0.1778, 0.9893, 0.6896], ["C", "2a", 0.1779, 0.9051, 0.4727], ["C", "2a", 0.197, 0.5761, 0.7234], ["C", "2a", 0.1935, 1, 0.3616], ["C", "2a", 0.2772, 0.9802, 0.8121], ["C", "2a", 0.294, 0.1476, 0.5373], ["C", "2a", 0.2926, 0.9944, 0.5907], ["C", "2a", 0.3693, 0.521, 0.2274], ["C", "2a", 0.4696, 0.4497, 0.3539], ["C", "2a", 0.486, 0.4773, 0.1327], ["H", "2a", 0.0043, 0.9908, 0.6556], ["H", "2a", 0.0114, 0.8885, 0.4696], ["H", "2a", 0.1072, 0.2813, 0.7355], ["H", "2a", 0.0799, 0.7977, 0.1774], ["H", "2a", 0.1629, 0.6897, 0.6939], ["H", "2a", 0.1899, 0.3514, 0.8893], ["H", "2a", 0.1818, 0.9721, 0.877], ["H", "2a", 0.2016, 0.4883, 0.1943], ["H", "2a", 0.2405, 0.5158, 0.6496], ["H", "2a", 0.25, 0.7974, 0.4707], ["H", "2a", 0.3351, 0.5742, 0.8069], ["H", "2a", 0.3308, 0.9677, 0.3308], ["H", "2a", 0.3522, 0.4081, 0.4939], ["H", "2a", 0.3748, 0.6401, 0.2396], ["H", "2a", 0.4382, 0.3661, 0.097], ["H", "2a", 0.4385, 0.5491, 0.0503], ["H", "2a", 0.4665, 0.33, 0.3424], ["O", "2a", 0.2364, 0.1474, 0.4123], ["O", "2a", 0.3444, 0.2615, 0.5954], ["O", "2a", 0.3532, 0.4911, 0.4383], ["I", "2a", 0.0742, 0.1368, 0.1022]], "relaxed_in": "r²SCAN+rVV10", "before_relaxation": {"source": "a measured one from the Crystallography Open Database", "space_group": "P2_1", "cell": {"a": 6.644, "b": 9.271, "c": 11.204, "beta": 107.24}, "sites": [["C", "2a", 0.0005, 0, 0.2477], ["C", "2a", 0.0445, 0.3479, 0.8047], ["C", "2a", 0.1801, 0.9888, 0.6871], ["C", "2a", 0.1812, 0.9054, 0.471], ["C", "2a", 0.1969, 0.5713, 0.729], ["C", "2a", 0.1986, 0.998, 0.361], ["C", "2a", 0.2772, 0.9786, 0.8084], ["C", "2a", 0.2937, 0.1445, 0.5361], ["C", "2a", 0.2942, 0.9939, 0.5891], ["C", "2a", 0.3728, 0.5182, 0.2289], ["C", "2a", 0.4717, 0.4488, 0.3549], ["C", "2a", 0.4884, 0.4741, 0.1356], ["H", "2a", 0.0306, 0.9934, 0.6602], ["H", "2a", 0.0377, 0.89, 0.4662], ["H", "2a", 0.0665, 0.2857, 0.7423], ["H", "2a", 0.072, 0.8143, 0.1704], ["H", "2a", 0.166, 0.6689, 0.7045], ["H", "2a", 0.1672, 0.3489, 0.8748], ["H", "2a", 0.1926, 0.9739, 0.8634], ["H", "2a", 0.2297, 0.4888, 0.1981], ["H", "2a", 0.2327, 0.5207, 0.6644], ["H", "2a", 0.249, 0.8151, 0.4715], ["H", "2a", 0.3119, 0.568, 0.8034], ["H", "2a", 0.3156, 0.9666, 0.3355], ["H", "2a", 0.34, 0.4316, 0.477], ["H", "2a", 0.3794, 0.62, 0.2382], ["H", "2a", 0.4479, 0.3787, 0.108], ["H", "2a", 0.4494, 0.5381, 0.0663], ["H", "2a", 0.4643, 0.3469, 0.3455], ["O", "2a", 0.2367, 0.1441, 0.4102], ["O", "2a", 0.3382, 0.2573, 0.5926], ["O", "2a", 0.3558, 0.491, 0.4383], ["I", "2a", 0.0796, 0.1319, 0.1044]]}}, "values": {"formation_energy_eV_per_atom": -0.254, "energy_above_hull_meV_per_atom": 152, "cohesive_energy_eV_per_atom": 4.56, "band_gap_eV": 3.68, "gap_is_direct": false, "least_direct_gap_eV": 3.71, "density_g_per_cm3": 1.76, "volume_Å3_per_atom": 9.62, "magnetic_order": "none", "formation_energy_with_spin_orbit_eV_per_atom": -0.253, "band_gap_with_spin_orbit_eV": 3.63, "least_direct_gap_with_spin_orbit_eV": 3.65, "covalent_groups_of_non_metals_per_formula_unit": {"C12H17IO3": 1}, "dimensions_of_bonding": 0, "is_polar": true, "nearest_neighbours_Å": {"H–O": 0.98, "C–H": 1.09, "C–O": 1.22, "C–C": 1.33, "C–I": 2.24}, "neighbours": {"C1": "3 C (1 at 1.51 and 2 at 1.52 Å) and 1 I at 2.24 Å", "C2 and C5": "3 H at 1.09 Å and 1 C at 1.51 to 1.52 Å", "C3 and C7": "1 H at 1.09 Å and 2 C (1 at 1.33 and 1 at 1.49 to 1.50 Å) (C–C–C 124°)", "C4, C10 and C12": "2 H at 1.09 to 1.10 Å (105 to 108° apart) and 2 C at 1.49 to 1.54 Å (C–C–C 105 to 112°)", "C6 and C11": "1 H at 1.09 to 1.10 Å, 1 O at 1.42 to 1.45 Å and 2 C at 1.52 to 1.55 Å", "C8": "2 O at 1.22 and 1.33 Å (120° apart) and 1 C at 1.52 Å", "C9": "4 C at 1.50 to 1.55 Å", "H1, H2, H3, H4, H5, H6, H7, H8, H9, H10, H11, H12, H14, H15, H16 and H17": "1 C at 1.09 to 1.10 Å", "H13": "1 O at 0.98 Å, facing 1 O at 1.76 Å (O–H···O 178°)", "O1": "2 C at 1.33 and 1.45 Å (112° apart)", "O2": "1 C at 1.22 Å", "O3": "1 H at 0.98 Å and 1 C at 1.42 Å", "I": "1 C at 2.24 Å"}, "lowest_mixture_of_other_formulas": [{"formula": "CH4", "space_group": "I-43m", "share_of_atoms": 0.379, "formation_energy_eV_per_atom": -0.258, "structure_is_from": "the Materials Project"}, {"formula": "(H3O)I·2H2O", "space_group": "Cc", "share_of_atoms": 0.333, "formation_energy_eV_per_atom": -0.923, "structure_is_by_analogy": true}, {"formula": "C", "share_of_atoms": 0.288}], "energy_above_that_mixture_meV_per_atom": 152}, "measured": ["Measured at 120 K: a = 6.644 Å, b = 9.271 Å, c = 11.204 Å and β = 107.24° (Journal of Organic Chemistry, 2008; COD 4023762). The relaxed volume is 3.6% smaller. In the measured cell, the relaxed fractional coordinates put every atom but H within 0.10 Å of its measured place, and every H within 0.31 Å. A measured place of H is often rough, above all where it was found with X-rays, which hardly see H and put it too near the atom that it is bonded to."], "notes_on_the_results": {"notes": ["DFT reaches this structure both by itself and after a learned potential has taken the relaxation's first steps. No distortion of lower symmetry was looked for, except any that an order of spins or orbitals brings, so the crystal may be unstable against one.", "The strongest bonds, judged by their lengths, form separate C₁₂H₁₇O₃I groups, and the shortest contact between those is H–O at 1.76 Å. Between atoms other than H it is O–O at 2.74 Å.", "No moments survive from a start with parallel spins.", "The band gap is indirect, from the zone-boundary point k = (0.5, 0, 0) to the zone-boundary point k = (0.5, 0, −0.5). At their nearest, the two edges' k-points lie 0.30 Å⁻¹ apart. The least direct gap lies at the zone-boundary point k = (0.5, 0, 0). Here k is in the reciprocal axes of the conventional cell."]}, "run_times": {"relaxation_and_ground_state": ["The learned potential PET-MAD, first guess at the structure, which DFT may not use (66 atoms): 57 s on 4 vCPUs (AMD EPYC).", "r²SCAN+rVV10 single point, 3 runs (66 atoms): from 9 s (12 k-points) to 16 s (16 k-points, spin-polarised) on 16 vCPUs, summing to 40 s.", "r²SCAN+rVV10 relaxation, 3 runs (66 atoms): from 18 s (12 k-points, 13 steps) to 46 s (60 k-points, 2 steps) on 16 vCPUs, summing to 96 s.", "r²SCAN+rVV10 single point with band energies, 3 runs (66 atoms, 16 k-points): from 16 s (bands at 30 k-points) to 46 s (bands at 31 k-points) on 16 vCPUs, summing to 92 s.", "r²SCAN+rVV10+SOC single point with band energies (66 atoms, 12 k-points, bands at 14 k-points): 72 s on 16 vCPUs (Intel Xeon).", "Together these used 84 vCPU-minutes."]}}